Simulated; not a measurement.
{"formula": "BaMg4Si3", "space_group": "P4/mmm", "property": "surface energy and work function", "of": {"face": "(1 0 2)", "termination": "Mg, with Si at 0.47 Å beneath it as cut"}, "method": {"name": "r²SCAN on a slab", "program": "dft", "known_error": "In our r²SCAN tests, work functions were 0.2 eV too low on average and up to 0.7 (37 faces of 16 crystals), and five elements' mean surface energies within 21% of measurement; compounds' are untested."}, "notes": ["The surface stress is rough: in our test on one face of a metal, it went from 0.8 to 1.9 N/m with the mesh and the thickness.", "The slab is bare and stoichiometric. A learned potential (PET-OMat) chose its cut and starting positions, from which r²SCAN relaxed it. A reconstruction may have been missed, and no other thickness was tried."], "structure": {"cell": {"a": 4.608, "c": 8.595}, "sites": [["Ba", "1a", 0, 0, 0], ["Mg", "4i", 0, 0.5, 0.3175], ["Si", "1b", 0, 0, 0.5], ["Si", "2h", 0.5, 0.5, 0.1425]], "relaxed_in": "r²SCAN", "starting_structure": "a measured one from the Crystallography Open Database", "slab": {"atoms": 32, "thickness_A": 12.6, "surface_cell": {"a": 4.61, "b": 12.6, "gamma": 90.0}}}, "values": {"surface_energy_J_per_m2": 0.76, "work_function_eV": 3.47, "tensile_surface_stress_averaged_over_directions_N_per_m": 0.8, "outer_atoms_move_out_from_slab_middle_A": {"Mg": -0.33}}, "ground_state": {"method": "r²SCAN", "program": "dft", "energy_above_hull_meV_per_atom": 0, "magnetic_order": "none"}, "notes_on_the_results": {"notes": ["The cut breaks 10.3 Ba–Mg (3.57 Å), 8.6 Mg–Mg (3.14 to 3.26 Å), 6.9 Ba–Si (3.48 Å), 6.9 Mg–Si (2.75 to 2.79 Å) and 1.7 Si–Si (2.45 Å) bonds per nm², for the two new faces together."]}, "run_times": {"this_property": ["The learned potential PET-OMat, first guess at the structure, which DFT may not use (8 atoms): 8 s on 4 vCPUs (Intel Xeon).", "The learned potential PET-OMat, screening and relaxations of candidate slabs, 3 runs (at most 112 atoms): from 34 s (1 face) to 3.6 min (12 faces) on 16 vCPUs (AMD EPYC), summing to 4.9 min.", "r²SCAN relaxation in a fixed cell (32 atoms, 24 k-points, cell with vacuum, 5 steps): 96 s on 4 vCPUs (Intel Xeon 6975P-C).", "r²SCAN relaxation in a fixed cell, 2 runs (cell with vacuum, 5 steps): 26 s (24 atoms, 40 k-points) and 32 s (32 atoms, 32 k-points) on 16 vCPUs (AMD EPYC).", "r²SCAN single point, 3 runs: from 23 s (8 atoms, 1,260 k-points) to 2.7 min (32 atoms, 60 k-points, cell with vacuum) on 4 vCPUs, summing to 3.6 min.", "r²SCAN single point, 3 runs: from 17 s (16 atoms, 576 k-points) to 35 s (32 atoms, 72 k-points, cell with vacuum) on 16 vCPUs (AMD EPYC), summing to 82 s.", "Together these used 2.3 vCPU-hours.", "These runs were for 3 cuts of its faces together."]}}